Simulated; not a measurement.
{"formula": "CaBiO2Br", "space_group": "P2_1/m", "property": "refractive index and optical absorption", "method": {"name": "r²SCAN with spin–orbit coupling, by independent particles, with the shift that would give HSE06's gap without the coupling, and without excitons, local fields or phonons", "program": "dft", "known_error": "In our tests it missed 15 measured gaps of compounds of Tl, Pb or Bi by 0.4 eV on average, mostly too low, and eight refractive indices were 4% too high."}, "notes": ["Each transition is smeared by 0.1 eV, which limits how well an onset is placed.", "The remaining notes are on the crystal's structure and ground state.", "With spin–orbit coupling a gap in r²SCAN is usually too narrow, so it needn't be nearer the real one than the gap without."], "values": {"refractive_index_at_long_wavelengths": 2.02, "electronic_permittivity": 4.1, "refractive_index_at_589_nm": 2.09, "refractive_index_at_589_nm_by_polarisation": {"nearly perpendicular to the bc plane": 2.01, "along b": 2.11, "at 6° from c": 2.14}, "birefringence_at_long_wavelengths": 0.121, "birefringence_at_589_nm": 0.138, "abbe_number": 22, "onset_of_direct_absorption_at_1_per_μm_eV": 4.44, "onset_above_band_gap_eV": 0.26, "onset_of_direct_absorption_at_10_per_μm_eV": 4.59, "direct_absorption_at_589_nm_per_μm": 0, "efficiency_of_an_ideal_solar_cell_0.5_μm_thick_by_direct_absorption_percent": 0.0}, "structure": {"cell": {"a": 6.757, "b": 4.131, "c": 7.803, "beta": 104.6}, "sites": [["Ca", "2e", 0.1619, 0.25, 0.4187], ["Bi", "2e", 0.1665, 0.25, 0.9055], ["O", "2e", 0.9761, 0.25, 0.1004], ["O", "2e", 0.9899, 0.25, 0.6432], ["Br", "2e", 0.5558, 0.25, 0.3074]], "relaxed_in": "r²SCAN", "starting_structure": "a calculated one, made by putting other elements into a structure from the Materials Project or the Crystallography Open Database and relaxing it with the learned potential PET-OMat"}, "ground_state": {"method": "r²SCAN", "program": "dft", "energy_above_hull_meV_per_atom": 0, "magnetic_order": "none"}, "notes_on_the_results": {"notes": ["Every transition is moved up by 0.61 eV, which without the coupling would make the least direct gap 4.87 eV, as in HSE06. The coupling narrows r²SCAN's least direct gap by 0.43 eV, to 3.83 eV, which the shift makes 4.44 eV. It narrows r²SCAN's band gap by 0.34 eV, and the same change turns the 4.51 eV in HSE06 into 4.17 eV.", "All polarisations reach 1 per μm together, at 4.44 eV.", "Up to 11 eV, the mean ε₂, smoothed by 0.1 eV, has peaks of 5.1 at 5.3 eV and 5.1 at 8.5 eV.", "Without the coupling, by the same functional and shift, absorption would reach 1 per μm at 4.87 eV, which is 0.36 eV above its band gap of 4.51 eV; the spread between polarisations would be 0.08 eV; the index at 589 nm would be 2.06; the Abbe number would be 25.2; a film's efficiency would be 0.0%.", "The remaining notes are on the crystal's structure and ground state.", "Without spin–orbit coupling, a wide gap in r²SCAN of an oxide of Bi is typically within about 10% of the measured edge of absorption."]}, "run_times": {"this_property": ["r²SCAN single point (10 atoms, 48 k-points): 10 s on 4 vCPUs (Intel Xeon).", "HSE06 single point with band energies (10 atoms, 45 k-points, bands at 11 k-points): 10 s on 16 vCPUs (AMD EPYC).", "r²SCAN+SOC single point with band energies (10 atoms, 48 k-points, with a search for the band edges over many further k-points): 6 s on 16 vCPUs (AMD EPYC).", "r²SCAN+SOC single point with independent-particle optics (10 atoms, 80 k-points, 2,160-point k-mesh for the optics, 190 bands): 14 min on 16 vCPUs (Intel Xeon).", "r²SCAN single point with independent-particle optics (10 atoms, 80 k-points, 2,160-point k-mesh for the optics, 95 bands): 66 s on 16 vCPUs (Intel Xeon).", "r²SCAN single point with independent-particle optics (10 atoms, 80 k-points, 95 bands, k·p interpolation between the k-points): 75 s on 4 vCPUs (Intel Xeon).", "Together these used 4.3 vCPU-hours."]}}